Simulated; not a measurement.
{"material": "amorphous Si₉₄Mg₆ oxynitride with 73% N", "family": "silicate glasses and oxynitrides", "design": {"base": "Si", "second": "Mg", "second_percent": 6, "third": null, "third_percent": 0, "fourth": null, "fourth_percent": 0, "nitrogen": 73}, "nominal_atomic_percent": {"Mg": 2.48, "N": 42.85, "O": 15.85, "Si": 38.82}, "method": "One cell of this glass, which learned potentials quenched from the melt and DFT then relaxed. One cell's values scatter about the glass's. Springs kept the hot anions from pairing. So fast a quench leaves more disorder than a real glass has, and the composition may really crystallise or unmix. VASP then calculated the cells in r²SCAN+rVV10 at one k-point, without spin. A learned potential proposes how the ions follow a strain or a field, and directions in which it slides are pinned. That can leave one cell's modulus a fifth too high. The moduli are Voigt's averages, an upper bound. Neighbours are counted within 1.32 times the cation's usual distance to its three nearest anions, and their means are over the cations. The mean bond length averages each kind of bond's median. The formation energy is from the elements' crystals and molecules, with no correction. The electrons' responses are plain r²SCAN's. The spectrum is of independent electrons on a finer mesh, with the empty bands raised by HSE06's shift. Tauc's line is fitted where α is 30,000 to 200,000 per cm, and no gap is given where it ends well below the cells' lowest transitions. The index is at 633 nm, from ε∞ in a finite field, with that spectrum's dispersion.", "check_against_measurements": {"summary": "Against measurements on dense films and bulk glasses of oxides and oxynitrides, this method's mean error, and its root-mean-square error in a change, were: density 1% low and 5% (45 cases); Young's modulus 18% low and 21% (29 cases); index 1% high and 3% (34 cases); dielectric constant κ 3% low and 37% (76 cases); Tauc gap 13% low and 23% (31 cases, and 1 with no value). Over amorphous materials of all sorts, they were 1% high and 2% for 50 bond lengths, and 1% high and 13% for 53 coordination numbers. No formation energy or thermal conductivity was compared.", "properties": {"density": {"bar": "met", "least_change_taken_as_resolved": "12%"}, "Young's modulus": {"bar": "missed, with an error in a change of 21% (23% among films), against a bar of 11% and 64% for predicting no change", "least_change_taken_as_resolved": "26%"}, "refractive index": {"bar": "missed, with an error in a change of 4.1% among films, against a bar of 3.5% and 19% for predicting no change", "least_change_taken_as_resolved": "7%"}, "dielectric constant κ": {"bar": "missed, with an error in a change of 37% (45% among films), against a bar of 15% and 90% for predicting no change", "least_change_taken_as_resolved": "45%"}, "Tauc gap": {"bar": "missed, with an error in a change of 23%, against a bar of 9% and 39% for predicting no change", "least_change_taken_as_resolved": "26%"}, "mean bond length": {"bar": "missed, with an error in a change of 2.7% among films, against a bar of 2% and 22% for predicting no change", "least_change_taken_as_resolved": "4%"}, "mean coordination number": {"bar": "missed, with an error in a change of 13% (15% among films), against a bar of 10% and 69% for predicting no change", "least_change_taken_as_resolved": "17%"}}}, "atoms_in_the_cell": {"Mg": 3, "N": 42, "O": 16, "Si": 38}, "density_g_per_cm3": 2.857, "youngs_modulus_gpa": 187.16, "mean_coordination": 4.073, "mean_bond_length_angstrom": 1.754, "formation_energy_ev_per_atom": -1.521, "static_dielectric_constant": 7.851, "refractive_index": 1.883, "tauc_gap_ev": 5.086, "bulk_modulus_gpa": 122.334, "shear_modulus_gpa": 75.164, "electronic_dielectric_constant": 3.46, "hse06_gap_between_levels_at_gamma_ev": 4.629, "failures": [], "structure_from_the_learned_potential": {"cubic_cell_side_angstrom": 10.526, "positions_angstrom": {"Mg": [[2.855, 2.86, 3.341], [0.944, 9.926, 4.722], [2.449, 9.061, 8.792]], "N": [[0.355, 7.499, 6.653], [0.151, 5.152, 0.06], [3.092, 1.123, 2.142], [9.84, 10.429, 5.968], [6.385, 8.65, 8.154], [3.827, 4.632, 8.792], [1.74, 5.205, 7.058], [5.159, 8.878, 5.673], [4.948, 0.3, 4.003], [0.178, 5.411, 4.522], [0.991, 3.281, 2.484], [9.276, 3.383, 1.521], [2.734, 6.548, 4.75], [1.875, 3.27, 5.0], [6.644, 7.435, 1.119], [3.068, 0.342, 10.071], [6.124, 2.69, 4.94], [4.384, 4.518, 3.426], [7.858, 5.18, 0.246], [2.744, 9.132, 3.7], [6.275, 0.708, 6.506], [9.81, 2.438, 4.224], [10.211, 8.152, 4.183], [4.131, 10.18, 7.886], [5.111, 9.846, 1.508], [3.164, 2.461, 7.338], [8.936, 6.626, 8.641], [9.508, 1.217, 8.711], [0.591, 0.06, 2.756], [1.07, 2.228, 0.031], [1.215, 6.956, 2.251], [7.92, 7.897, 6.073], [5.201, 5.029, 0.797], [6.817, 8.315, 3.415], [8.901, 6.257, 2.524], [4.194, 7.213, 2.506], [8.424, 2.396, 6.541], [4.27, 4.843, 6.395], [1.183, 7.452, 9.579], [9.37, 8.937, 8.189], [2.762, 5.423, 0.841], [2.651, 0.142, 5.688]], "O": [[5.579, 2.209, 2.36], [9.064, 3.917, 8.753], [8.949, 0.932, 1.914], [3.712, 2.913, 0.316], [5.958, 6.385, 9.197], [10.517, 10.202, 0.181], [7.812, 0.656, 4.363], [5.691, 6.402, 4.928], [0.454, 2.847, 7.255], [7.117, 4.31, 2.86], [1.041, 0.004, 8.353], [2.515, 9.088, 1.213], [5.964, 3.124, 7.783], [8.979, 8.815, 1.679], [3.809, 7.234, 7.837], [4.223, 8.349, 9.984]], "Si": [[10.446, 7.519, 8.422], [0.522, 3.737, 4.149], [4.436, 3.603, 7.565], [5.57, 8.266, 2.179], [7.977, 7.951, 7.855], [2.699, 1.671, 0.435], [7.969, 7.683, 2.238], [6.266, 0.935, 4.801], [4.251, 5.601, 4.882], [5.871, 3.468, 3.416], [3.857, 9.774, 4.872], [9.483, 2.685, 7.849], [6.424, 6.022, 0.193], [6.733, 2.383, 6.574], [1.828, 3.441, 6.634], [9.866, 2.128, 2.56], [3.228, 0.782, 7.099], [1.208, 6.198, 5.73], [4.792, 0.77, 2.402], [0.353, 0.892, 9.721], [10.364, 6.693, 3.334], [3.305, 5.697, 7.577], [3.828, 9.65, 0.372], [6.436, 7.861, 5.031], [9.975, 10.418, 7.68], [3.832, 4.466, 10.428], [5.118, 7.695, 8.784], [9.877, 10.14, 1.682], [1.32, 6.408, 0.485], [9.133, 5.264, 9.654], [8.318, 4.737, 1.842], [2.618, 7.474, 3.234], [5.554, 9.804, 7.112], [4.134, 5.594, 1.98], [9.02, 1.335, 5.264], [0.35, 3.653, 0.907], [2.158, 10.156, 2.402], [9.584, 8.319, 5.7]]}}, "structure_relaxed_by_dft": {"cubic_cell_side_angstrom": 10.487, "positions_angstrom": {"Mg": [[2.866, 2.879, 3.409], [0.994, 9.916, 4.688], [2.483, 8.545, 8.333]], "N": [[0.391, 7.501, 6.632], [0.101, 5.178, 0.117], [3.093, 1.186, 2.142], [9.844, 10.316, 5.938], [6.362, 8.655, 8.146], [3.821, 4.573, 8.756], [1.763, 5.229, 7.053], [5.093, 8.85, 5.658], [5.005, 0.237, 3.872], [0.161, 5.426, 4.536], [0.999, 3.328, 2.574], [9.237, 3.415, 1.658], [2.743, 6.532, 4.733], [1.908, 3.307, 5.022], [6.606, 7.476, 1.054], [2.576, 0.504, 10.028], [6.144, 2.65, 4.929], [4.377, 4.501, 3.425], [7.823, 5.173, 0.285], [2.728, 9.132, 3.627], [6.168, 0.667, 6.455], [9.77, 2.419, 4.306], [10.222, 8.17, 4.163], [4.034, 10.079, 7.966], [4.957, 9.886, 1.294], [2.989, 2.357, 7.42], [8.891, 6.574, 8.593], [10.075, 1.191, 8.622], [0.563, 0.199, 2.736], [1.081, 2.4, 0.18], [1.212, 6.926, 2.24], [7.892, 7.929, 6.036], [5.189, 5.048, 0.8], [6.709, 8.329, 3.358], [8.835, 6.296, 2.541], [4.15, 7.214, 2.437], [8.37, 2.2, 6.692], [4.261, 4.714, 6.358], [1.201, 7.362, 9.508], [9.403, 8.916, 8.18], [2.733, 5.343, 0.844], [2.718, 0.194, 5.601]], "O": [[5.606, 2.226, 2.331], [9.015, 3.779, 8.874], [8.872, 0.972, 1.91], [3.86, 2.867, 0.265], [5.925, 6.353, 9.151], [0.003, 10.19, 0.177], [7.822, 0.588, 4.391], [5.672, 6.385, 4.94], [0.294, 3.107, 7.046], [7.061, 4.375, 2.91], [1.408, 10.178, 7.809], [2.388, 9.13, 1.148], [5.867, 2.994, 7.804], [8.934, 8.822, 1.676], [3.853, 7.162, 7.74], [4.071, 8.283, 9.895]], "Si": [[10.404, 7.448, 8.386], [0.512, 3.737, 4.217], [4.331, 3.446, 7.556], [5.481, 8.306, 2.064], [7.965, 7.968, 7.82], [2.667, 1.856, 0.553], [7.898, 7.706, 2.219], [6.263, 0.89, 4.754], [4.245, 5.558, 4.881], [5.864, 3.458, 3.43], [3.869, 9.775, 4.797], [9.515, 2.628, 7.892], [6.408, 6.026, 0.189], [6.681, 2.297, 6.598], [1.804, 3.46, 6.648], [9.859, 2.096, 2.63], [2.886, 0.589, 7.216], [1.218, 6.192, 5.714], [4.8, 0.794, 2.309], [0.759, 0.898, 9.873], [10.316, 6.698, 3.335], [3.345, 5.614, 7.527], [3.592, 9.669, 0.173], [6.389, 7.871, 5.002], [10.216, 10.303, 7.623], [3.859, 4.452, 10.386], [5.115, 7.683, 8.759], [9.809, 10.157, 1.653], [1.314, 6.375, 0.488], [9.084, 5.218, 9.647], [8.271, 4.758, 1.895], [2.599, 7.46, 3.215], [5.449, 9.774, 7.11], [4.111, 5.576, 1.981], [9.004, 1.276, 5.319], [0.324, 3.728, 1.028], [2.126, 10.182, 2.376], [9.569, 8.368, 5.672]]}}, "run_times": ["melt and quench on the learned potential PET-MAD-S 1.6 (with VASP's single points, to correct its pressure), 6 runs (99 to 102 atoms): 6,248 to 6,524 s each on 4 vCPUs (AMD EPYC).", "r²SCAN+rVV10 relaxation in VASP, 6 runs (99 to 102 atoms): 170 to 703 s each on 16 vCPUs (AMD EPYC, Intel Xeon).", "r²SCAN response to a field in VASP, 4 runs (99 to 102 atoms): 433 to 701 s each on 16 vCPUs (AMD EPYC, Intel Xeon).", "r²SCAN+rVV10 force constants in VASP, 4 runs (99 to 102 atoms): 427 to 550 s each on 16 vCPUs (AMD EPYC).", "r²SCAN+rVV10 elastic constants in VASP, 6 runs (99 to 102 atoms): 523 to 985 s each on 16 vCPUs (AMD EPYC, Intel Xeon).", "HSE06 levels in VASP, 4 runs (99 to 102 atoms): 69 to 113 s each on 16 vCPUs (AMD EPYC).", "r²SCAN optical spectrum in VASP, 4 runs (99 to 102 atoms): 324 to 597 s each on 16 vCPUs (AMD EPYC, Intel Xeon)."]}